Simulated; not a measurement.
{"formula": "Cs3Mg2H7", "space_group": "I4/mmm", "property": "electric field gradients and quadrupole couplings", "method": {"name": "r²SCAN", "program": "dft", "known_error": "In our tests on 74 crystals, 83 quadrupole couplings of various elements lay typically 10% from the measured ones, and within 25% four times in five, though small ones can be far off."}, "notes": ["The gradients are for atoms at rest. Vzz is the tensor's principal value of largest size. A coupling is the size of eQVzz/h, for the isotope's tabulated quadrupole moment Q (Stone, IAEA, INDC(NDS)-0833, 2021). A site's number counts its element's sites in the structure's order.", "Our tests had no ²H.", "The remaining notes are on the crystal's structure and ground state.", "The gap in r²SCAN is typically 20 to 30% too narrow, by our tests."], "structure": {"cell": {"a": 4.271, "c": 23.294}, "sites": [["Cs", "2a", 0, 0, 0], ["Cs", "4e", 0, 0, 0.1841], ["Mg", "4e", 0, 0, 0.4093], ["H", "2b", 0, 0, 0.5], ["H", "4e", 0, 0, 0.3262], ["H", "8g", 0, 0.5, 0.0916]], "relaxed_in": "r²SCAN", "starting_structure": "a calculated one, made by putting other elements into a structure from the Materials Project or the Crystallography Open Database and relaxing it with the learned potential PET-OMat"}, "values": {"sites": {"Cs1": {"Vzz_1e21_V_per_m2": -0.56, "asymmetry": 0.0, "isotope": "133Cs", "quadrupole_coupling_size_MHz": 0.046, "highest_NQR_line_MHz": 0.01}, "Cs2": {"Vzz_1e21_V_per_m2": 2.53, "asymmetry": 0.0, "isotope": "133Cs", "quadrupole_coupling_size_MHz": 0.209, "highest_NQR_line_MHz": 0.045}, "Mg": {"Vzz_1e21_V_per_m2": -1.12, "asymmetry": 0.0, "Vzz_axis": "along c (towards a neighbouring H)", "isotope": "25Mg", "quadrupole_coupling_size_MHz": 5.39, "highest_NQR_line_MHz": 1.62}, "H1": {"Vzz_1e21_V_per_m2": 0.35, "asymmetry": 0.0, "isotope": "2H", "quadrupole_coupling_size_MHz": 0.024, "highest_NQR_line_MHz": 0.018}, "H2": {"Vzz_1e21_V_per_m2": 0.29, "asymmetry": 0.0, "isotope": "2H", "quadrupole_coupling_size_MHz": 0.02, "highest_NQR_line_MHz": 0.015}, "H3": {"Vzz_1e21_V_per_m2": 0.31, "asymmetry": 0.0, "isotope": "2H", "quadrupole_coupling_size_MHz": 0.022, "highest_NQR_line_MHz": 0.016}}}, "ground_state": {"method": "r²SCAN", "program": "dft", "energy_above_hull_meV_per_atom": 35, "magnetic_order": "none"}, "run_times": {"this_property": ["r²SCAN single point with electric field gradients (12 atoms, 243 k-points): 12 s on 4 vCPUs (Intel Xeon)."]}}